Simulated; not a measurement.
{"formula": "CrV2S6", "space_group": "P2/c", "property": "a calculation that gave no result", "of": {"calculation": "a fit to the energies of spin orders", "settings": {"transition": "Néel"}}, "method": {"name": "a fit to the energies of spin orders, for the crystal as relaxed in r²SCAN+rVV10", "program": "The DFT code for the ground state"}, "notes": ["The remaining notes are on the crystal's structure and ground state.", "r²SCAN+rVV10 can choose the wrong magnetic order, or give one to a crystal that really has none."], "caution": "Some of these results are doubtful; see the notes after them.", "structure": {"cell": {"a": 7.074, "b": 3.262, "c": 15.059, "beta": 109.26}, "sites": [["Cr", "2e", 0, 0.2451, 0.25], ["V", "4g", 0.3294, 0.3303, 0.912], ["S", "4g", 0.0884, 0.2416, 0.4157], ["S", "4g", 0.2441, 0.2571, 0.7524], ["S", "4g", 0.4243, 0.2343, 0.0801]], "relaxed_in": "r²SCAN+rVV10", "starting_structure": "a calculated one from the Alexandria database"}, "ground_state": {"method": "r²SCAN+rVV10", "program": "dft", "energy_above_hull_meV_per_atom": 61, "magnetic_order": "antiferromagnetic"}, "notes_on_the_results": {"notes": ["Those differ slightly, which adds to the error of any difference between the runs, and can by itself fail a check.", "The calculation in r²SCAN+rVV10 gave no ordering temperature. The couplings were to be fitted to the energies of collinear orders. 13 runs were made, in cells of up to 72 atoms, of which 6 are left out, for moments that changed their sizes or directions. The k-meshes have 32 points. That leaves too few to fix the couplings, so there are no values. Spins that turn over or change size with their order don't follow a Heisenberg model.", "The remaining notes are on the crystal's structure and ground state.", "The crystal's relaxation began in space group C2/m with 9 atoms in the primitive cell, and didn't keep that symmetry.", "The pattern of the opposed spins is in doubt, since the order that was lowest in rougher runs seems to lack a change of structure by which the ground state gained.", "Against the structure on which the magnetic orders were first compared, the lowest one's relaxation strains the crystal by up to 1.7% and shifts atoms by up to 0.27 Å.", "Calculated moments can open a gap as narrow as this crystal's in one that is really a metal, as r²SCAN's do in TaSe₂, though a real gap may also be wider."]}, "run_times": {"this_calculation": ["r²SCAN+rVV10 single point, 11 runs (spin-polarised): from 16 s (36 atoms, 32 k-points) to 42 s (72 atoms, 18 k-points) on 16 vCPUs (AMD EPYC), summing to 4.7 min.", "r²SCAN+rVV10 single point, 2 runs (36 atoms, 32 k-points, spin-polarised): 3.5 to 12 min each on 16 vCPUs (AMD EPYC).", "Together these used 5.3 vCPU-hours."]}}